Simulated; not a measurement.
{"formula": "Ca5Ag4Al", "space_group": "P4/mmm", "property": "optical response and colour of a metal", "method": {"name": "r²SCAN", "program": "dft", "known_error": "In our tests on 21 metals, its reflectance near 633 nm missed the measured one by 4 percentage points in the median, but by 19 to 28 in copper, TiN and AuAl₂, and in an earlier test by 38 in VN."}, "notes": ["The spectrum is that of independent particles, without local fields or spin–orbit coupling. The free electrons' damping isn't calculated, but taken as 0.1 eV. The transitions between bands are smeared by 0.1 eV, and their lifetimes, which would smooth peaks and dips, are left out.", "A reflectance is a flat surface's at normal incidence, and the colour is that of its mirror reflection in daylight. They and ε are means over polarisations. The film is free-standing and has that mean ε, and the sunlight is AM1.5G. The sphere is far smaller than the wavelength, and a value for a range is a mean over photon energy. The dip is the lowest clear local minimum from 390 to 750 nm, and its place is only rough.", "r²SCAN puts the filled d bands of Ag too high, so any transitions from them begin too low, in a true metal by some tenths of an eV.", "The lowest plasmon is taken as the first energy at which ε₁ rises through zero with an ε₂ under 2, or under 5 if that zero is sharp. The strongest peak of energy loss can lie far higher. Over 8 eV ε₁ often grazes zero, so the plasmon can be many eV wide, and another zero could have counted. Its energy hasn't been tested against measurement."], "structure": {"cell": {"a": 3.662, "c": 18.766}, "sites": [["Ca", "1a", 0, 0, 0], ["Ca", "2g", 0, 0, 0.1982], ["Ca", "2g", 0, 0, 0.3979], ["Ag", "2h", 0.5, 0.5, 0.0984], ["Ag", "2h", 0.5, 0.5, 0.299], ["Al", "1d", 0.5, 0.5, 0.5]], "relaxed_in": "r²SCAN", "starting_structure": "a calculated one from the Alexandria database"}, "values": {"unscreened_plasma_energy_of_free_electrons_eV": 5.53, "least_unscreened_plasma_energy_over_polarisations_eV": 4.79, "polarisation_of_plasmon_and_onset": "across c", "lowest_plasmon_eV": 10.29, "interband_onset_eV": null, "reflectance_percent": {"450 nm": 47, "550 nm": 56, "633 nm": 65, "650 nm": 66}, "permittivity_at_633_nm": {"ε1": -7.5, "ε2": 7.6}, "dip_in_reflectance": {"wavelength_nm": 440, "reflectance_percent": 45}, "interband_ε2": {"0.5 eV": 48, "0.75 eV": 25, "1 eV": 9.1, "1.25 eV": 6.9, "1.5 eV": 6.8, "2 eV": 6.9, "3 eV": 6.3, "5 eV": 3.0}, "plasmonic_quality_−ε1/ε2_at_633_nm": 0.98, "colour_CIELAB": {"L*": 80, "a*": 3, "b*": 9, "C*": 10}, "sunlight_absorbed_by_an_opaque_piece_percent": 30, "daylight_through_a_10_nm_film_percent": 49, "width_of_hyperbolic_range_eV": 0.0, "absorption_of_a_small_sphere_in_water_um2_per_um3": {"400 to 700 nm": 38, "700 to 1350 nm": 6.5}, "mean_interband_ε2_from_800_to_2500_nm": 17}, "ground_state": {"method": "r²SCAN", "program": "dft", "energy_above_hull_meV_per_atom": 42, "magnetic_order": "none"}, "notes_on_the_results": {"notes": ["The free electrons' plasma energy is 5.53 eV (5.9 across c and 4.8 along c). The plasmon is given for light polarised across c, where the crystal conducts best. That polarisation's ε₁ first rises through zero at 4.14 eV, but with an ε₂ of 3.2 that is too damped to count as a plasmon. With such a loss a zero counts only if its width is under a fifth of its energy, and this one's width is 3.24 eV. The lowest zero that is sharp, or has little loss, is the plasmon at 10.29 eV.", "Up to 8 eV, the mean ε₂ of the transitions between bands has local peaks of 8.8 at 1.8 eV and 4.5 at 4.6 eV. For light polarised across c, the ε₂ of the transitions between bands is already over 1 at 0.3 eV, the lowest energy that is looked at, so no onset is given. A clear window, in which it stays under 1 just above the plasmon, is looked for only where the plasmon lies under 5 eV.", "Between 0.5 and 5 eV, a small sphere of it in water absorbs with its most prominent peak at 3.65 eV, where its cross-section for each volume is 106 μm² per μm³ and ε is −2.2 + 3.1i. The sphere's plasmon needs ε₁ near −3.5 and a small ε₂.", "From 5.07 eV to 5.60 eV, ε₁ is negative for one polarisation and positive for another, and that is the widest of several such stretches. But to count as hyperbolic it has to be larger in size than ε₂ in both, and no such range is 0.05 eV wide. Within that stretch it comes nearest at 5.20 eV, where ε is −0.66 + 2.8i across c and 0.14 + 2.9i along c."]}, "run_times": {"this_property": ["r²SCAN single point with independent-particle optics (10 atoms, 288 k-points, 163 bands, k·p interpolation between the k-points): 2.3 min on 4 vCPUs (AMD EPYC)."]}}